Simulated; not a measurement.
{"formula": "Ti2N", "space_group": "P-3m1", "property": "magnetic moments under pressure", "method": {"name": "r²SCAN, from cells of slightly less and more volume with the shape and atoms relaxed, at 0 K", "program": "dft", "known_error": "In our tests of r²SCAN on three strongly magnetic metals, the net moment's fall with pressure was within 12% of the measured one in two of them, but three times too small in YFe₂, and in 29 crystals whose d ln m/d ln V was 1 or more, another meta-GGA found no magnetic order in half, and typically differed by a factor of two in the rest."}, "caution": "Some of these results are doubtful; see the notes after them.", "values": {"log_moment_slope_with_log_volume": -0.13, "hydrostatic_bulk_modulus_GPa": 184}, "structure": {"cell": {"a": 2.989, "c": 4.78}, "sites": [["Ti", "2d", "1/3", "2/3", 0.2461], ["N", "1a", 0, 0, 0]], "relaxed_in": "r²SCAN", "starting_structure": "a calculated one from the Alexandria database"}, "ground_state": {"method": "r²SCAN", "program": "dft", "energy_above_hull_meV_per_atom": 31, "magnetic_order": "ferromagnetic", "kind_of_order_is_decided_in_this_method": false}, "notes_on_the_results": {"notes": ["With 2% less and more volume (steps of 0.02 in ln V), and the shape and atoms relaxed, in the same magnetic order, the pressure changes by +3.86 and −3.50 GPa, which is a bulk modulus of 184 GPa. Each 1% of volume changes a by 0.34% and c by 0.32%.", "The integral of the spin density's size, which is 0.15 μB per atom, changes by +0.07% when squeezed and by −0.45% when stretched, so d ln m/d ln V is −0.13. The net moment changes by +0.001 and −0.005 μB per formula unit.", "Its elastic constants didn't settle whether the structure is mechanically stable, and these results are for it with its symmetry kept.", "The remaining notes are on the crystal's structure and ground state.", "The crystal lies 31 meV per atom above another structure of this formula, a measured one (COD 1100031) in space group P4_2/mnm.", "The magnetic order is undecided, since the lowest states are too close to rank with confidence. DFT often gives a metal weak moments that the real one lacks, so this one's may not be real."]}, "run_times": {"this_property": ["r²SCAN relaxation in a fixed cell, 5 runs (3 atoms, 6,776 k-points, spin-polarised): from 13 s (1 step) to 22 s (3 steps) on 16 vCPUs (AMD EPYC), summing to 88 s."]}}